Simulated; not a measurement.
{"formula": "Cs6H2ClF3", "space_group": "C2/m", "property": "Bader charges", "method": {"name": "r²SCAN+rVV10, with Bader's analysis of the density", "program": "our DFT code", "known_error": "In our tests on over 100 crystals, our DFT code's and VASP's mean charges of an element differed by 0.01 e in the median, and by about 0.3 e at most, in perchlorates, where our DFT code's match a calculation with all the electrons."}, "notes": ["A Bader charge is not an oxidation state: in a salt it's usually smaller, and in an alloy it also counts how the atoms share the space.", "Our own script averages the atoms' charges, and gives any maximum of the density on a bond between two like atoms of a non-metal or metalloid to those atoms.", "The remaining notes are on the crystal's structure and ground state.", "The gap in r²SCAN+rVV10 is typically 20 to 30% too narrow, by our tests."], "values": {"mean_charges_e": {"Cs": 0.84, "H": -0.76, "Cl": -0.84, "F": -0.89}, "mean_basin_volumes_Å3": {"Cs": 38.4, "H": 21.1, "Cl": 35.5, "F": 18.4}}, "structure": {"cell": {"a": 19.31, "b": 4.375, "c": 8.909, "beta": 104.35}, "sites": [["Cs", "4i", 0.1635, 0, 0.5909], ["Cs", "4i", 0.1772, 0, 0.0783], ["Cs", "4i", 0.4958, 0, 0.2785], ["H", "4i", 0.3317, 0, 0.6648], ["Cl", "2a", 0, 0, 0], ["F", "2c", 0, 0, 0.5], ["F", "4i", 0.3348, 0, 0.1711]], "relaxed_in": "r²SCAN+rVV10", "starting_structure": "a calculated one from the Alexandria database"}, "ground_state": {"method": "r²SCAN+rVV10", "program": "our DFT code", "energy_above_hull_meV_per_atom": 29, "magnetic_order": "none"}, "run_times": {"this_property": ["Our DFT code, r²SCAN+rVV10 single point with Bader charges (12 atoms, 120 k-points): 12 s on 16 vCPUs (Intel Xeon)."]}}